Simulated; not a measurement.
{"material": "amorphous SiO₂/largely crystalline HfO₂ with an oxide layer of 75% Sr and 25% Ge", "family": "dipole layers between amorphous silica and largely crystalline hafnia", "design": {"dopant": "Ge", "codopant": "Sr", "share": 75}, "added_cations_1e14_per_cm2": {"Ge": 1.81, "Sr": 5.44}, "method": "Learned potentials made this structure. NEP89 quenched the two films, and PET-MAD relaxed them, and then, with every mass set to 25 u, melted the middle of the stack at 5000 K, held it at 3200 K for 4.5 ps, cooled it to 1400 K in 9 ps and then to 100 K, and relaxed it. r²SCAN at 500 eV (PAW, Γ point, dipole correction) then relaxed it for up to 12 steps, towards 0.12 eV/Å. Atoms tagged 0 stayed where the potentials put them, and those tagged 2 moved as one body. The undoped stacks' and crystalline oxides' values were calculated beforehand in the DFT code, with the same PAW files. A threshold shift is the vacuum step of a blank, which is the same stack with a layer of HfO₂, less this stack's.", "check_against_measurements": "This method missed its check: for six elements, differences between mean shifts were 0.32 V off, where 0.25 was allowed and predicting no change gives 0.44. That supports a large change's direction, and not its size. The other quantities are unchecked. No measured shift was compared for Ge. Measured with Sr alone, in other stacks: the most negative of five caps of unknown dose (Kirsch et al., Applied Physics Letters, 2008), whose shifts were 0.25 to 0.6 V in size (Sivasubramani et al., VLSI Symposium 2007).", "limits": "There is no silicon channel, gate metal or fixed charge, and the layer was put at the interface by hand. The potentials have no explicit long-range electrostatics. PET-MAD's energies favour large dipoles more than r²SCAN's do, so it probably exaggerates differences between layers. The slab's free faces can set its gap. The melt's height is fixed by an assumed volume for each oxide, which the added thickness mostly repeats.", "note": "This is one small glass. Its step scatters from glass to glass by 0.6 to 1.2 V, depending on the layer, so only the mean of many is a prediction. A state's shares are as the DFT code divides it among the atoms, and another division would give other shares.", "zero_of_the_shifts": "The blank only adds HfO₂ to HfO₂, which should shift nothing, yet its vacuum step lies 0.26 ± 0.05 V from that of the stack with no layer, for an unknown cause. So the zero of these shifts is unsure by about that much, and those from the blank were mostly more negative than the measured ones.", "threshold_shift_of_all_cells_V": {"mean": -0.923, "standard_error": 0.083, "cells": 128, "mean_from_the_stack_with_no_layer": -0.659}, "r2SCAN": {"vacuum_step_hafnia_less_silica_eV": -0.647, "slab_gap_eV": 3.879, "highest_filled_state_shares": {"Si": 0.0, "O": 0.95, "Hf": 0.03, "Sr": 0.01, "Ge": 0.0}, "lowest_empty_state_shares": {"Si": 0.05, "O": 0.61, "Hf": 0.07, "Sr": 0.14, "Ge": 0.13}, "threshold_shift_V": -1.436, "largest_force_left_eV_per_angstrom": 0.063, "dopants": {"Ge": {"effective_coordination_number": 3.79, "oxygen_bond_angstrom": 1.762, "share_of_its_oxygens_on_Si": 0.38, "share_of_its_oxygens_on_Hf": 0.38}, "Sr": {"effective_coordination_number": 5.04, "oxygen_bond_angstrom": 2.501, "share_of_its_oxygens_on_Si": 0.45, "share_of_its_oxygens_on_Hf": 0.5}}, "Si_O_Si_bridges": 44, "oxygens_on_one_Si": 8, "O_O_bonds": 0}, "structure_from_the_learned_potentials": {"cell_angstrom": [10.5, 10.5, 29.0], "elements": "Si Si Si O O Si O Si O O O O O Si O Si O Si O O O Si O O Si O O O O O Si Si Si O Si Si O Si O O O O Si O Si O O O O O Si Si O O O Si Si O O O Si O O Si O O O O O O O O Hf O O O Hf O O O O O O O O O O O Hf Hf O O O O Hf O Hf Hf Hf Hf Hf O O O O Hf O Hf O Hf Hf O O O O Hf O O Hf O Hf Hf Hf O O Hf Hf O Hf Hf O O O O Hf O O O O O O O O O O O Sr O Ge O Sr O Sr Sr O O Ge Sr O Sr O O", "tags": "100000100111101010100010000011111100110000011010001111111110111101101000122212212212222111111221112121211212122211211122211221112212212111221221111111111111111111", "positions_angstrom": [[4.505, 5.282, 11.606], [4.351, 6.326, 8.792], [2.448, 8.462, 7.943], [2.838, 4.144, 6.103], [7.627, 9.33, 5.245], [5.653, 1.527, 7.692], [5.21, 0.685, 8.958], [7.677, 0.293, 5.94], [6.146, 0.677, 6.373], [10.398, 3.694, 12.841], [7.279, 7.628, 11.957], [3.962, 6.202, 10.373], [4.014, 5.776, 13.069], [7.079, 5.138, 6.046], [8.572, 9.946, 11.803], [1.261, 4.443, 6.353], [1.809, 3.89, 10.317], [0.442, 7.311, 6.294], [4.335, 9.991, 11.043], [1.574, 8.473, 6.56], [0.241, 3.421, 5.552], [9.214, 2.897, 5.868], [8.715, 5.432, 12.15], [8.537, 1.519, 5.209], [8.112, 7.9, 5.875], [5.745, 7.101, 8.634], [7.882, 7.853, 7.496], [10.353, 6.924, 7.745], [9.755, 3.854, 10.204], [8.402, 8.508, 14.145], [0.101, 7.537, 9.247], [9.57, 10.163, 10.494], [7.477, 6.184, 11.384], [0.386, 6.133, 10.054], [7.291, 6.694, 8.485], [4.309, 4.074, 6.782], [6.244, 9.597, 13.049], [7.736, 8.959, 12.767], [3.362, 9.729, 8.291], [4.557, 2.524, 7.094], [8.149, 4.062, 5.484], [8.451, 0.153, 7.358], [8.473, 1.536, 8.226], [9.528, 8.619, 9.799], [3.861, 0.17, 9.61], [7.405, 5.312, 7.637], [1.494, 8.348, 9.233], [3.285, 7.091, 7.857], [7.002, 2.208, 8.296], [9.685, 7.836, 5.441], [5.092, 0.067, 12.424], [9.247, 3.918, 11.738], [7.991, 6.342, 9.867], [4.101, 3.704, 11.414], [5.915, 1.479, 12.185], [6.992, 2.296, 13.064], [2.767, 2.838, 11.037], [8.914, 0.923, 9.656], [8.006, 2.937, 12.004], [4.376, 4.826, 8.216], [0.885, 2.651, 13.609], [6.139, 5.3, 11.527], [0.529, 0.054, 10.879], [0.583, 4.588, 9.541], [0.984, 4.418, 7.973], [3.023, 1.5, 10.13], [2.141, 2.41, 12.505], [9.368, 2.627, 7.466], [7.756, 1.488, 14.309], [7.318, 6.586, 5.311], [1.026, 5.926, 5.715], [5.529, 4.662, 5.856], [1.079, 9.774, 19.637], [3.766, 6.395, 21.968], [6.254, 1.149, 23.728], [3.766, 9.895, 21.97], [6.535, 2.792, 19.697], [6.296, 6.396, 21.771], [1.049, 6.391, 21.792], [5.182, 4.689, 20.153], [6.253, 4.647, 23.725], [3.454, 1.141, 23.788], [5.127, 1.071, 20.037], [8.693, 8.143, 23.791], [1.008, 4.642, 23.748], [6.254, 8.152, 23.721], [9.023, 2.888, 21.976], [4.97, 6.382, 18.188], [4.094, 1.152, 17.935], [3.837, 8.199, 18.599], [2.308, 7.975, 19.832], [2.324, 6.054, 17.952], [5.127, 9.717, 17.95], [6.295, 9.902, 21.767], [2.305, 6.392, 23.371], [0.327, 1.169, 19.997], [1.11, 6.303, 19.673], [9.017, 8.182, 18.416], [10.141, 1.14, 22.271], [9.058, 4.883, 17.641], [7.546, 9.893, 23.356], [2.362, 4.673, 20.039], [1.05, 9.893, 21.79], [2.754, 2.563, 18.724], [3.575, 4.33, 16.499], [2.305, 2.891, 23.371], [2.072, 7.966, 13.147], [10.138, 4.64, 22.274], [5.076, 8.173, 20.096], [7.546, 6.393, 23.358], [2.305, 9.892, 23.372], [9.023, 9.891, 21.974], [10.288, 8.153, 20.155], [10.21, 6.472, 18.209], [6.298, 2.891, 21.768], [1.05, 3.063, 19.687], [0.295, 3.579, 17.768], [7.642, 1.195, 19.488], [7.546, 2.89, 23.357], [3.453, 8.142, 23.787], [4.884, 4.645, 22.252], [3.784, 4.483, 18.588], [6.536, 6.298, 19.548], [1.05, 2.887, 21.789], [3.769, 2.894, 21.972], [6.592, 9.962, 19.48], [1.53, 4.898, 16.339], [10.307, 4.653, 20.166], [4.884, 8.146, 22.25], [4.886, 1.145, 22.251], [10.003, 5.304, 15.887], [1.009, 8.144, 23.748], [8.692, 4.64, 23.789], [7.718, 9.544, 17.758], [10.139, 8.143, 22.273], [7.705, 6.545, 17.676], [7.636, 4.521, 19.278], [0.413, 1.227, 14.11], [1.01, 1.144, 23.748], [8.696, 1.139, 23.79], [6.211, 3.354, 14.148], [9.023, 6.392, 21.979], [3.452, 4.644, 23.786], [2.794, 10.132, 18.687], [5.244, 2.994, 18.181], [4.509, 7.578, 15.134], [6.319, 9.475, 15.676], [1.513, 3.402, 14.9], [3.208, 7.082, 14.075], [7.601, 8.08, 19.874], [1.804, 10.224, 12.704], [1.947, 6.261, 15.018], [3.814, 2.462, 14.668], [5.684, 5.602, 15.935], [4.011, 0.3, 13.546], [0.023, 9.547, 17.958], [6.937, 2.425, 15.623], [0.64, 1.142, 16.576], [5.727, 1.351, 16.208], [10.246, 6.762, 13.953], [2.972, 1.09, 16.375], [7.71, 3.624, 16.565]]}, "structure_after_r2SCAN": {"cell_angstrom": [10.5, 10.5, 29.0], "elements": "Si Si Si O O Si O Si O O O O O Si O Si O Si O O O Si O O Si O O O O O Si Si Si O Si Si O Si O O O O Si O Si O O O O O Si Si O O O Si Si O O O Si O O Si O O O O O O O O Hf O O O Hf O O O O O O O O O O O Hf Hf O O O O Hf O Hf Hf Hf Hf Hf O O O O Hf O Hf O Hf Hf O O O O Hf O O Hf O Hf Hf Hf O O Hf Hf O Hf Hf O O O O Hf O O O O O O O O O O O Sr O Ge O Sr O Sr Sr O O Ge Sr O Sr O O", "tags": "100000100111101010100010000011111100110000011010001111111110111101101000122212212212222111111221112121211212122211211122211221112212212111221221111111111111111111", "positions_angstrom": [[4.498, 5.213, 11.552], [4.351, 6.326, 8.792], [2.448, 8.462, 7.943], [2.838, 4.144, 6.103], [7.627, 9.33, 5.245], [5.653, 1.527, 7.692], [5.27, 0.621, 8.933], [7.677, 0.293, 5.94], [6.146, 0.677, 6.373], [10.393, 3.358, 12.587], [7.691, 7.441, 12.115], [3.96, 6.196, 10.369], [3.97, 5.581, 13.037], [7.079, 5.138, 6.046], [8.67, 9.921, 11.766], [1.261, 4.443, 6.353], [1.766, 3.85, 10.323], [0.442, 7.311, 6.294], [4.282, 9.931, 10.966], [1.574, 8.473, 6.56], [0.241, 3.421, 5.552], [9.214, 2.897, 5.868], [8.704, 5.149, 12.075], [8.537, 1.519, 5.209], [8.112, 7.9, 5.875], [5.745, 7.101, 8.634], [7.882, 7.853, 7.496], [10.353, 6.924, 7.745], [9.696, 3.753, 10.05], [8.502, 8.598, 14.183], [0.113, 7.498, 9.251], [9.624, 10.152, 10.435], [7.553, 6.064, 11.38], [0.338, 6.082, 10.054], [7.291, 6.694, 8.485], [4.309, 4.074, 6.782], [6.302, 9.376, 12.805], [7.886, 8.927, 12.75], [3.362, 9.729, 8.291], [4.557, 2.524, 7.094], [8.149, 4.062, 5.484], [8.451, 0.153, 7.358], [8.473, 1.536, 8.226], [9.547, 8.602, 9.764], [3.883, 0.159, 9.553], [7.405, 5.312, 7.637], [1.517, 8.288, 9.243], [3.285, 7.091, 7.857], [7.002, 2.208, 8.296], [9.685, 7.836, 5.441], [5.082, -0.143, 12.371], [9.196, 3.658, 11.59], [7.987, 6.329, 9.86], [4.144, 3.65, 11.247], [5.783, 1.346, 12.227], [6.999, 2.076, 13.009], [2.798, 2.783, 10.915], [8.914, 0.914, 9.648], [7.926, 2.71, 11.862], [4.376, 4.826, 8.216], [0.951, 2.46, 13.406], [6.131, 5.335, 11.549], [0.596, 0.058, 10.741], [0.549, 4.541, 9.527], [0.984, 4.418, 7.973], [3.06, 1.518, 9.929], [2.244, 2.203, 12.34], [9.368, 2.627, 7.466], [7.78, 1.158, 14.126], [7.318, 6.586, 5.311], [1.026, 5.926, 5.715], [5.529, 4.662, 5.856], [1.144, 9.344, 19.249], [3.805, 5.971, 21.576], [6.292, 0.724, 23.335], [3.805, 9.47, 21.578], [6.595, 2.356, 19.298], [6.334, 5.971, 21.379], [1.087, 5.967, 21.4], [5.24, 4.266, 19.779], [6.291, 4.222, 23.333], [3.493, 0.717, 23.396], [5.17, 0.678, 19.642], [8.732, 7.718, 23.399], [1.047, 4.217, 23.356], [6.292, 7.727, 23.329], [9.061, 2.464, 21.584], [5.152, 5.954, 17.778], [4.116, 0.718, 17.602], [3.844, 7.721, 18.22], [2.396, 7.624, 19.584], [2.583, 5.889, 17.694], [5.171, 9.274, 17.624], [6.334, 9.478, 21.375], [2.344, 5.968, 22.979], [0.426, 0.757, 19.548], [1.237, 5.955, 19.317], [9.092, 7.725, 18.03], [10.179, 0.716, 21.879], [9.188, 4.388, 17.499], [7.585, 9.469, 22.963], [2.422, 4.307, 19.646], [1.088, 9.469, 21.398], [2.944, 2.17, 18.514], [3.541, 4.058, 16.186], [2.343, 2.466, 22.979], [1.999, 7.706, 12.868], [10.176, 4.215, 21.881], [5.142, 7.689, 19.709], [7.585, 5.968, 22.966], [2.344, 9.468, 22.98], [9.061, 9.466, 21.582], [10.351, 7.699, 19.752], [10.484, 6.026, 17.715], [6.336, 2.467, 21.376], [1.183, 2.651, 19.32], [0.517, 3.194, 17.417], [7.68, 0.741, 19.127], [7.584, 2.465, 22.965], [3.492, 7.718, 23.395], [4.923, 4.22, 21.86], [3.886, 4.1, 18.23], [6.609, 5.898, 19.203], [1.089, 2.462, 21.397], [3.807, 2.469, 21.58], [6.637, 9.506, 19.12], [1.465, 4.694, 16.113], [10.338, 4.248, 19.697], [4.922, 7.722, 21.857], [4.924, 0.72, 21.859], [9.92, 4.833, 15.586], [1.048, 7.719, 23.356], [8.731, 4.215, 23.397], [7.786, 9.087, 17.412], [10.177, 7.718, 21.881], [7.9, 6.068, 17.405], [7.695, 4.098, 19.009], [0.508, 1.038, 13.931], [1.048, 0.72, 23.356], [8.734, 0.714, 23.398], [6.343, 3.117, 14.19], [9.062, 5.968, 21.587], [3.491, 4.22, 23.394], [2.834, 9.664, 18.269], [5.359, 2.638, 17.725], [4.379, 7.391, 15.012], [6.267, 9.085, 15.451], [1.595, 3.346, 14.571], [3.076, 6.926, 13.943], [7.691, 7.667, 19.52], [1.837, 9.999, 12.564], [1.793, 6.225, 14.933], [3.828, 2.169, 14.507], [5.535, 5.301, 15.481], [4.024, -0.104, 13.527], [0.099, 9.077, 17.566], [7.025, 1.971, 15.573], [0.463, 0.763, 16.331], [5.719, 0.904, 15.93], [10.118, 6.566, 13.86], [2.875, 0.836, 16.144], [8.128, 2.742, 16.609]]}, "run_times": ["melt and quench of 2 cells with the learned potential PET-MAD, 64 runs (162 atoms): 2,434 to 6,188 s each on 4 vCPUs (AMD EPYC, Intel Xeon).", "r²SCAN relaxation, 128 runs (162 atoms): 106 to 1,242 s each on 16 vCPUs (AMD EPYC, Intel Xeon).", "HSE06 single point, 4 runs (162 atoms): 413 to 866 s each on 16 vCPUs (AMD EPYC, Intel Xeon)."]}